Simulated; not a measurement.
{"series": "A molecule breaks one of a surface atom's bonds (the proton's relay: H₂O; the surface: β-Si₃N₄(0001) with 6.0 NH₂ and 6.0 NH per nm²; the site: 1; the bond: to *NH (a back bond); the atom's end groups: (OH); the atom's bonds to the solid: 3)", "what_changes": "the etchant", "about": "These values are gathered from the members' own records, and the series may have further members that aren't given here. A pair of members is compared in the methods that have both. The methods disagree on it if two put it in opposite orders, each by more than any stated margin, and it's otherwise too close to tell if one is within that margin. Signs are counted likewise. A percentage is null where the mean size is within the margin. Agreement between methods doesn't show that they're right.", "quantities": [{"quantity": "the barrier from the lowest earlier minimum on the surface to the saddle, in eV"}, {"quantity": "the largest rise on the whole way from the reactants to the products, any desorption included, in eV"}, {"quantity": "the saddle's energy from the gas, in eV"}, {"quantity": "the adsorption energy, in eV", "methods_and_checks": ["Plane-wave PAW DFT on slabs in VASP 6.6.1, with no zero-point terms. A learned potential proposed the structures, r²SCAN+rVV10 converged them, and any other method is a single point on those. Where 17 saddles from the same search were set against experiments, mostly for small molecules on silicon and metals, r²SCAN+rVV10's energy from the gas was off by 0.38 eV on average (70% of their mean size), and too low in 16. Against seven measured activation energies of eliminations from silanes, halodisilanes and germanes in the gas, r²SCAN+rVV10 with zero-point terms was off by 0.18 eV on average (8%), and missed our mark on the changes between like reactions (0.28 eV off, or about 100% of their mean size). On those molecules ωB97M-V (7%) and CCSD(T) (5%) met our marks. The highest step of one atom's removal didn't predict the measured activation energies of eight whole etches of Si and SiO₂, and missed our mark. Three of those, all by halogens or their atoms, had a stage for which no path to a stable product was found, and the other five were off by 0.8 eV on average (about 80%). These checks, and any counts of repeated searches, are from calculations in our DFT code, another code. The quickest 26 of 28 steps that were searched afresh in both codes had the same sort of outcome, though in one a search found only a part of the path. Their r²SCAN+rVV10 barriers and other energies differed by a mean 0.018 eV (under 2%), and by at most 0.05 eV but for two reaction energies (0.13 and 0.28 eV), whose searches probably found different products. The other 2 weren't compared. RPBE has no dispersion term, so can put a state that dispersion binds, as it does a large adsorbed molecule, far too high. The methods' agreement is therefore also counted without it. A value “on a cluster” is a hybrid's on the slab, corrected to the named method on a cluster that is cut from it, and so isn't independent of that hybrid's."], "members": [{"member": "HF", "note": "Its own record lists a doubt. The bond may stay as a dative one, so this is an addition across it. In its adsorbed complex a proton is shared or has passed to a base.", "r²SCAN+rVV10": -1.41, "CCSD(T) on a cluster": -1.03, "HSE06-D3(BJ)": -1.23, "rev-vdW-DF2": -1.32, "RPBE": -0.62, "ωB97M-V on a cluster": -1.12}, {"member": "H₂O", "note": "Its own record lists a doubt. The bond may stay as a dative one, so this is an addition across it.", "r²SCAN+rVV10": -1.14, "CCSD(T) on a cluster": -1.0, "HSE06-D3(BJ)": -1.03, "rev-vdW-DF2": -1.01, "RPBE": -0.32, "ωB97M-V on a cluster": -1.02}], "agreement": {"margin": 0.03, "all methods but CCSD(T) on a cluster and RPBE and ωB97M-V on a cluster": {"on_each_member's_sign": {"agree": 2, "disagree": 0}, "on_each_pair's_order": {"agree": 1, "disagree": 0}}, "all methods": {"on_each_member's_sign": {"agree": 2, "disagree": 0}, "on_each_pair's_order": {"agree": 0, "disagree": 0, "too_close_to_tell": 1}}, "HSE06-D3(BJ) against r²SCAN+rVV10": {"on_each_member's_sign": {"agree": 2, "disagree": 0}, "on_each_pair's_order": {"agree": 1, "disagree": 0}, "mean_difference": 0.145, "mean_absolute_difference_as_percent_of_the_mean_size": 11.4, "mean_absolute_difference_in_changes_between_members_as_percent_of_their_mean_size": 25.9}, "rev-vdW-DF2 against r²SCAN+rVV10": {"on_each_member's_sign": {"agree": 2, "disagree": 0}, "on_each_pair's_order": {"agree": 1, "disagree": 0}, "mean_difference": 0.11, "mean_absolute_difference_as_percent_of_the_mean_size": 8.6, "mean_absolute_difference_in_changes_between_members_as_percent_of_their_mean_size": 14.8}, "CCSD(T) on a cluster against r²SCAN+rVV10": {"on_each_member's_sign": {"agree": 2, "disagree": 0}, "on_each_pair's_order": {"agree": 0, "disagree": 0, "too_close_to_tell": 1}, "mean_difference": 0.26, "mean_absolute_difference_as_percent_of_the_mean_size": 20.4, "mean_absolute_difference_in_changes_between_members_as_percent_of_their_mean_size": 88.9}, "RPBE against r²SCAN+rVV10": {"on_each_member's_sign": {"agree": 2, "disagree": 0}, "on_each_pair's_order": {"agree": 1, "disagree": 0}, "mean_difference": 0.805, "mean_absolute_difference_as_percent_of_the_mean_size": 63.1, "mean_absolute_difference_in_changes_between_members_as_percent_of_their_mean_size": 11.1}, "ωB97M-V on a cluster against r²SCAN+rVV10": {"on_each_member's_sign": {"agree": 2, "disagree": 0}, "on_each_pair's_order": {"agree": 1, "disagree": 0}, "mean_difference": 0.205, "mean_absolute_difference_as_percent_of_the_mean_size": 16.1, "mean_absolute_difference_in_changes_between_members_as_percent_of_their_mean_size": 63.0}}}, {"quantity": "the reaction energy, in eV", "methods_and_checks": ["Plane-wave PAW DFT on slabs in VASP 6.6.1, with no zero-point terms. A learned potential proposed the structures, r²SCAN+rVV10 converged them, and any other method is a single point on those. Where 17 saddles from the same search were set against experiments, mostly for small molecules on silicon and metals, r²SCAN+rVV10's energy from the gas was off by 0.38 eV on average (70% of their mean size), and too low in 16. Against seven measured activation energies of eliminations from silanes, halodisilanes and germanes in the gas, r²SCAN+rVV10 with zero-point terms was off by 0.18 eV on average (8%), and missed our mark on the changes between like reactions (0.28 eV off, or about 100% of their mean size). On those molecules ωB97M-V (7%) and CCSD(T) (5%) met our marks. The highest step of one atom's removal didn't predict the measured activation energies of eight whole etches of Si and SiO₂, and missed our mark. Three of those, all by halogens or their atoms, had a stage for which no path to a stable product was found, and the other five were off by 0.8 eV on average (about 80%). These checks, and any counts of repeated searches, are from calculations in our DFT code, another code. The quickest 26 of 28 steps that were searched afresh in both codes had the same sort of outcome, though in one a search found only a part of the path. Their r²SCAN+rVV10 barriers and other energies differed by a mean 0.018 eV (under 2%), and by at most 0.05 eV but for two reaction energies (0.13 and 0.28 eV), whose searches probably found different products. The other 2 weren't compared. RPBE has no dispersion term, so can put a state that dispersion binds, as it does a large adsorbed molecule, far too high. The methods' agreement is therefore also counted without it. A value “on a cluster” is a hybrid's on the slab, corrected to the named method on a cluster that is cut from it, and so isn't independent of that hybrid's."], "members": [{"member": "HF", "note": "Its own record lists a doubt. The bond may stay as a dative one, so this is an addition across it. In its adsorbed complex a proton is shared or has passed to a base. It's to the lowest product found. The path's own is +0.60 eV in r²SCAN+rVV10. ", "r²SCAN+rVV10": 0.26, "HSE06-D3(BJ)": 0.46, "rev-vdW-DF2": 0.36, "RPBE": 0.87}, {"member": "H₂O", "note": "Its own record lists a doubt. The bond may stay as a dative one, so this is an addition across it.", "r²SCAN+rVV10": 0.96, "CCSD(T) on a cluster": 1.09, "HSE06-D3(BJ)": 1.08, "rev-vdW-DF2": 0.98, "RPBE": 1.73, "ωB97M-V on a cluster": 1.05}], "agreement": {"margin": 0.03, "all methods but RPBE and CCSD(T) on a cluster and ωB97M-V on a cluster": {"on_each_member's_sign": {"agree": 2, "disagree": 0}, "on_each_pair's_order": {"agree": 1, "disagree": 0}}, "all methods": {"on_each_member's_sign": {"agree": 2, "disagree": 0}, "on_each_pair's_order": {"agree": 1, "disagree": 0}}, "HSE06-D3(BJ) against r²SCAN+rVV10": {"on_each_member's_sign": {"agree": 2, "disagree": 0}, "on_each_pair's_order": {"agree": 1, "disagree": 0}, "mean_difference": 0.16, "mean_absolute_difference_as_percent_of_the_mean_size": 26.2, "mean_absolute_difference_in_changes_between_members_as_percent_of_their_mean_size": 11.4}, "rev-vdW-DF2 against r²SCAN+rVV10": {"on_each_member's_sign": {"agree": 2, "disagree": 0}, "on_each_pair's_order": {"agree": 1, "disagree": 0}, "mean_difference": 0.06, "mean_absolute_difference_as_percent_of_the_mean_size": 9.8, "mean_absolute_difference_in_changes_between_members_as_percent_of_their_mean_size": 11.4}, "RPBE against r²SCAN+rVV10": {"on_each_member's_sign": {"agree": 2, "disagree": 0}, "on_each_pair's_order": {"agree": 1, "disagree": 0}, "mean_difference": 0.69, "mean_absolute_difference_as_percent_of_the_mean_size": 113.1, "mean_absolute_difference_in_changes_between_members_as_percent_of_their_mean_size": 22.9}}}]}